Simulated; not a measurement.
{"film": "amorphous In–Si oxide (In:Si = 14:1)", "atoms_in_a_cell": {"In": 56, "Si": 4, "O": 92}, "method": "Plane-wave PAW calculations in our DFT code, on periodic amorphous cells of 52 to 72 metal atoms, which a learned potential quenched and r²SCAN relaxed. The other methods are single points there, and the nuclei are at rest. DD-PBE0 has 1/ε∞ of exact exchange, and HISS is a double range-separated hybrid. DD-RSH-CAM has Thomas and Fermi's range here, counting any filled outer d shells, which isn't fitted to ε(q) as the published method's is. In the gaps that share is 0.252 and that range 1.27 Å⁻¹, while for ε∞ DD-PBE0's share is 1.11 over r²SCAN's ε∞ of the cell. The structures are from the one k-point (¼, ¼, ¼), and the levels and masses from a 2×2×2 mesh that includes Γ. Permittivities are by perturbation theory, with the field on a shifted 2×2×2 mesh in r²SCAN, and at that one k-point in DD-PBE0, which lowered a hybrid's ε∞ by 1% in a cell of InGaZnO₄. The middle of the smooth cutoff is at 540 eV, or 510 in the hybrids and 570 in TASK, and the ageing's trials were at 330.", "film's_making": "The film is modelled by 6 cubic and periodic cells of 152 atoms, with no surface and no hydrogen of their own. They're fully oxidised (In at +3, Si at +4), so no cation dopes them, and they have no carriers. A learned potential cooled each from a melt, at 30 K/ps from 1,900 to 700 K, at no pressure. Its cations began mixed at random, and cells so small can't show whether they would separate. 1 more of this film's cells was dropped for beginning to crystallise. r²SCAN relaxed the cells to zero pressure, though a cube keeps a shear stress, mostly of 1 to 2 GPa, and aged them: it put a vacancy (neutral, and +2) or a proton at each O, or a hydride beside each metal atom, relaxed, undid that and relaxed again, and kept forms that were over 0.04 eV lower with no O–O or metal–metal bond. A wider search can still find lower ones. A sputtered or ALD film isn't made so, and its structure may differ.", "definitions": "The gap is from the highest filled level to the lowest empty one. The former is a localised tail state, so it isn't a Tauc gap. An edge's zero is the electrostatic potential within 0.5 Å of the O nuclei, less the free atom's, as a mean. It depends on the PAW datasets, so only changes between films in one method mean anything. Those aren't band offsets, since the zero moves with O's neighbours, as a core level does. The mass is the mean of three at the conduction band's minimum, with no carriers. The ions' part is harmonic and at fixed strain, and one soft mode can raise it greatly, so a film's is its cells' median. A metal atom is bonded to each O within 2.65 Å for In and 2.15 Å for Si. The number of atoms that a state is spread over is the inverse of the sum of their shares' squares. Bragg strength is the mean of the three largest |⟨exp(ik·r)⟩|², and crystal-like atoms are counted by Steinhardt's q₆, each for the more ordered of the cations and the anions. A cell that passed 0.35 or 25% was dropped.", "known_errors": "The following tests are of the same methods in amorphous In–Ga–Zn oxides, and not in this film. In one cell of InGaZnO₄, Γ alone gave gaps within 0.05 eV (1.1%) of this mesh's in r²SCAN, TASK, HSE06, PBE0, DD-RSH-CAM and G₀W₀, and finer meshes raised r²SCAN's ε∞ by 0.4%. G₀W₀'s gap there, at Γ, was 21% wider from HSE06 than from r²SCAN. Before any ageing, eight cells of InGaZnO₄ that were three times as large had mean gaps at Γ 11 ± 4% narrower in r²SCAN and 7 ± 2% in HSE06 than eight of 168 atoms (with standard errors). So the gap isn't converged in size, probably since a larger cell holds a deeper tail state. In r²SCAN those cells were 1.3 ± 0.8% denser, and their mean bonds 0.1 to 0.2% longer. For ten cells drawn at random across the films, r²SCAN in VASP (at 600 eV, with its own PAW datasets) gave gaps at Γ 1.2 to 2.7% narrower than our DFT code's, and pressures of 0.8 to 1.1 GPa, which our DFT code's stiffnesses turn into 0.8 to 1.2% more volume. With harder datasets, at 750 eV and Γ alone, one of them had −0.6 GPa.", "lab_check": "Measured amorphous oxides with Sn, Si or Mg were compared with the nearest of our films, or with a mean of two. Films with W, Al, Hf or any other added cation weren't checked, nor were any masses, edges or permittivities. Four densities, of In–Si and In–Sn oxides, were 7.2% off in r²SCAN (root mean square), and their changes by 60% of the measured ones, which misses our bars of 5 and 50%. In–Si's three were 5 to 9% too high and In–Sn's 4% too low, but they were measured in different ways. With no bar set, ours were 16 and 21% denser than an ALD Sn–Zn oxide and SnO₂ from solution. The peaks of nine In–O, Sn–O and Zn–O bond lengths were 0.8% off (root mean square), within our bar of 2%. Against six measured gaps of oxides with Sn or Mg, HSE06's were 17 to 45% too narrow (31% on average), which misses our bar of 15%, r²SCAN's 63% and TASK's 36%, while DD-RSH-CAM's were on average 18% too wide. HISS's and DD-PBE0's were 12 and 15% off, either way (root mean squares). No method gave the changes from film to film better than guessing none, though the papers' ways of reading a gap differ by about as much as their films do. A measured gap is an extrapolated onset, which leaves out the tail states that set these.", "network_in_r²SCAN": {"percent_of_atoms_by_their_number_of_bonds": {"In": {"4": 2, "5": 37, "6": 58, "7": 3}, "Si": {"4": 92, "5": 8}, "O": {"2": 1, "3": 39, "4": 59, "5": 1}}, "bonds'_quartiles_Å": {"In–O": [2.117, 2.17, 2.236], "Si–O": [1.623, 1.636, 1.65]}, "percent_of_linked_polyhedra_that_share": {"a corner": 68, "an edge": 31, "a face": 1}, "radius_of_a_cell's_widest_void_to_the_nuclei_Å": 2.4, "Bragg_strength": 0.21, "percent_of_crystal-like_atoms": 3, "mean_Bader_charges_e": {"In": 1.94, "Si": 3.31, "O": -1.32}}, "edge_states_in_HSE06": {"highest_filled": {"atoms_that_it_is_spread_over": 9, "percent_on": {"In": 5, "Si": 0, "O": 95}}, "lowest_empty": {"atoms_that_it_is_spread_over": 137, "percent_on": {"In": 47, "Si": 1, "O": 52}}}, "warnings_on_these_values": ["DD-PBE0's ε∞: coarse_field_mesh (in 6 of 6 cells)", "permittivities: soft_polar_mode (in 5 of 6 cells)"], "values": {"gap, in eV": {"mean": {"r²SCAN": 1.12, "TASK": 2.03, "HSE06": 2.09, "HISS": 3.05, "DD-PBE0": 2.8, "DD-RSH-CAM": 3.52}, "standard_deviation_over_cells": {"r²SCAN": 0.11, "TASK": 0.13, "HSE06": 0.1, "HISS": 0.08, "DD-PBE0": 0.1, "DD-RSH-CAM": 0.08}}, "valence edge against a reference at the O atoms, in eV": {"mean": {"r²SCAN": -10.4, "TASK": -10.95, "HSE06": -11.14, "HISS": -12.19, "DD-PBE0": -11.56, "DD-RSH-CAM": -12.31}, "standard_deviation_over_cells": {"r²SCAN": 0.1, "TASK": 0.12, "HSE06": 0.09, "HISS": 0.07, "DD-PBE0": 0.09, "DD-RSH-CAM": 0.06}}, "conduction edge against a reference at the O atoms, in eV": {"mean": {"r²SCAN": -9.28, "TASK": -8.92, "HSE06": -9.04, "HISS": -9.14, "DD-PBE0": -8.76, "DD-RSH-CAM": -8.79}, "standard_deviation_over_cells": {"r²SCAN": 0.02, "TASK": 0.03, "HSE06": 0.03, "HISS": 0.03, "DD-PBE0": 0.03, "DD-RSH-CAM": 0.03}}, "electron's effective mass, in m₀": {"mean": {"r²SCAN": 0.203, "TASK": 0.252, "HSE06": 0.224}, "standard_deviation_over_cells": {"r²SCAN": 0.003, "TASK": 0.004, "HSE06": 0.003}}, "optical permittivity ε∞": {"mean": {"r²SCAN": 4.4, "DD-PBE0": 3.97}, "standard_deviation_over_cells": {"r²SCAN": 0.03, "DD-PBE0": 0.03}}, "ions' part of the static permittivity": {"median": {"r²SCAN": 11.2}, "standard_deviation_over_cells": {"r²SCAN": 1.1}}, "density, in g/cm³": {"mean": {"r²SCAN": 6.66}, "standard_deviation_over_cells": {"r²SCAN": 0.06}}, "mean In–O bond, in Å": {"mean": {"r²SCAN": 2.189}, "standard_deviation_over_cells": {"r²SCAN": 0.004}}, "mean Si–O bond, in Å": {"mean": {"r²SCAN": 1.643}, "standard_deviation_over_cells": {"r²SCAN": 0.017}}, "mean number of bonds of In": {"mean": {"r²SCAN": 5.62}, "standard_deviation_over_cells": {"r²SCAN": 0.07}}, "mean number of bonds of Si": {"mean": {"r²SCAN": 4.08}, "standard_deviation_over_cells": {"r²SCAN": 0.13}}, "mean number of bonds of O": {"mean": {"r²SCAN": 3.6}, "standard_deviation_over_cells": {"r²SCAN": 0.04}}}, "ageing_in_r²SCAN": {"trials": 3858, "distinct_lower_forms_found,_summed_over_their_rounds": 29, "lower_forms_taken": 9, "each_cell's_fall_in_energy_eV": [0.85, 0.0, 0.08, 1.22, 0.48, 0.0], "like_trials_afterwards_at_random_sites": 144, "falls_of_over_0.04_eV_in_those": []}, "note_on_the_runs": "A run of the ageing, or of its test, holds up to about 50 relaxations, of which only the longest gives the steps and atoms below. A figure in a warning there is one run's.", "run_times": ["anneals by molecular dynamics, and relaxations with a learned potential, and not DFT, 3 runs (152 atoms): 90 to 925 s each on one shared H100.", "r²SCAN relaxation of the atoms and the volume, in our DFT code, 14 runs (152 atoms): 18 to 54 s each on 16 vCPUs (AMD EPYC).", "rough r²SCAN relaxations that age the cell, in our DFT code, 1289 runs (151 to 153 atoms): 97 to 1,567 s each on 8 vCPUs (AMD EPYC, Intel Xeon).", "r²SCAN relaxations of the ageing's lower forms, in our DFT code, 8 runs (152 atoms): 35 to 214 s each on 16 vCPUs (AMD EPYC).", "permittivities by perturbation theory, in r²SCAN and then DD-PBE0, in our DFT code, 6 runs (152 atoms): 69 to 74 s each on one H100.", "single points in r²SCAN, TASK, HSE06, HISS, DD-PBE0, DD-RSH-CAM, with the search for lower states, in our DFT code, 5 runs (152 atoms): 2,730 to 7,784 s each on 32 vCPUs (AMD EPYC, Intel Xeon).", "effective masses by perturbation theory, in r²SCAN, TASK and HSE06, in our DFT code, 5 runs (152 atoms): 235 to 646 s each on 32 vCPUs (AMD EPYC, Intel Xeon).", "r²SCAN relaxations that test the cell's ageing, in our DFT code, 6 runs (151 to 153 atoms): 999 to 3,269 s each on 16 vCPUs (AMD EPYC, Intel Xeon).", "effective masses by perturbation theory, in r²SCAN, TASK and HSE06, in our DFT code (152 atoms): 20 s on one H100.", "single points in r²SCAN, TASK, HSE06, HISS, DD-PBE0, DD-RSH-CAM, with the search for lower states, in our DFT code (152 atoms): 145 s on one H100."]}